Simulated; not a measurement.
{"formula": "SnI2O6F2", "space_group": "P2_1", "property": "band gap", "method": {"name": "HSE06, without phonons or spin–orbit coupling, but for the values that name the coupling", "program": "dft"}, "notes": ["HSE06's band edges were sought on its k-mesh, at points where the ground state's bands lie at or near their edges, and where its own levels pointed to a narrower gap. So a place that symmetry doesn't fix is usually taken from those bands, and is only rough.", "The change that spin–orbit coupling makes to the gap is from HSE06 made self-consistent with it.", "Coordinates of k are in the reciprocal axes of the conventional cell."], "values": {"band_gap_eV": 4.97, "gap_type": "indirect", "valence_top_at": "near k = (0.5, 0.01, 0)", "conduction_bottom_at": "zone-boundary point k = (0, 0, 0.5)", "least_direct_gap_eV": 5.05, "least_direct_gap_at": "zone-boundary point k = (0, 0, 0.5)", "band_gap_with_spin_orbit_eV": 4.92, "least_direct_gap_with_spin_orbit_eV": 5.01}, "measured": ["Measured: band gap 4.08 eV."], "structure": {"cell": {"a": 5.421, "b": 9.868, "c": 6.157, "beta": 104.79}, "sites": [["Sn", "2a", 0.1947, 0, 0.289], ["I", "2a", 0.1966, 0.3885, 0.358], ["I", "2a", 0.4115, 0.619, 0.0592], ["O", "2a", 0.0512, 0.8741, 0.4869], ["O", "2a", 0.1393, 0.5667, 0.2856], ["O", "2a", 0.1402, 0.607, 0.8092], ["O", "2a", 0.3463, 0.1349, 0.1058], ["O", "2a", 0.4628, 0.4025, 0.6116], ["O", "2a", 0.4769, 0.4412, 0.1241], ["F", "2a", 0.0978, 0.8634, 0.0479], ["F", "2a", 0.2931, 0.1363, 0.5338]], "relaxed_in": "r²SCAN+rVV10", "starting_structure": "a measured one from the Crystallography Open Database"}, "ground_state": {"method": "r²SCAN+rVV10", "program": "dft", "energy_above_hull_meV_per_atom": 0, "band_gap_eV": 4.01, "band_gap_with_spin_orbit_eV": 3.97, "magnetic_order": "none"}, "notes_on_the_results": {"on_the_method": {"known_error": "In our tests on crystals other than halides to which it gave 4 to 6 eV, HSE06 missed 14 measured band gaps by 0.4 eV on average, nearly always too narrow, and 28 edges of absorption by as much, either way."}}, "run_times": {"this_property": ["HSE06 single point with band energies, 2 runs (22 atoms): 37 s (12 k-points, bands at 2 k-points) and 43 s (18 k-points, bands at 8 k-points) on 16 vCPUs (AMD EPYC).", "HSE06+SOC single point with band energies (22 atoms, 12 k-points, bands at 2 k-points): 2.1 min on 32 vCPUs (AMD EPYC).", "Together these used 89 vCPU-minutes."]}}